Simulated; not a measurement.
{"formula": "GaS", "space_group": "P6_3/mmc", "property": "the gap's shift by zero-point motion and by warming, and its slope", "method": {"name": "the gap with temperature, starting from the crystal as relaxed in r²SCAN+rVV10", "program": "VASP 6.6.1; our DFT code; the learned potential PET-OMAD", "settings": {"functional": "r2SCAN"}, "run_in": "r²SCAN", "in_general": "Second-order perturbation theory (Allen, Heine and Cardona, non-adiabatic) shifts the ground state's band edges by PBEsol's or r²SCAN's harmonic phonons, corrected for long polar waves. Thermal expansion comes from a learned potential, which relaxes the crystal itself, and its effect from the ground state's method. Anharmonicity, spin–orbit coupling and excitons are omitted. PBE's zero-point shifts mostly lie within 25% of measured ones (Miglio and others, 2020), and slopes are usually too gentle. A run that names no functional takes r²SCAN where the tool allows that for the crystal, and otherwise PBEsol. In our tests on 15 crystals, r²SCAN's zero-point shifts were 40% over measured ones at the median. PBEsol's shifts are ABINIT's or Quantum ESPRESSO 7.5's, with our own pseudopotentials. r²SCAN's are VASP's, from displaced supercells. Our scripts join the sums and work out α, the expansion, supercells' force constants and, outside ABINIT, the longest waves."}, "structure": {"cell": {"a": 3.579, "c": 15.565}, "sites": [["Ga", "4f", "1/3", "2/3", 0.1717], ["S", "4f", "1/3", "2/3", 0.6029]], "relaxed_in": "r²SCAN+rVV10", "starting_structure": "a measured one from the Crystallography Open Database"}, "values": {"zero-point_shift_of_the_gap_with_r²SCAN's_phonons_in_meV": null, "shift_of_the_gap_at_300_K_from_the_static_crystal's_with_r²SCAN's_phonons_in_meV": null, "change_of_the_gap_with_temperature_near_300_K_with_r²SCAN's_phonons_in_meV/K": null, "change_of_the_gap_with_temperature_near_300_K_at_a_fixed_lattice_with_r²SCAN's_phonons_in_meV/K": -0.462, "zero-point_shift_of_the_gap_at_a_fixed_lattice_with_r²SCAN's_phonons_in_meV": -105, "shift_of_the_gap_at_300_K_at_a_fixed_lattice_with_r²SCAN's_phonons_in_meV": -198, "band_gap_at_300_K_with_r²SCAN's_phonons_in_eV": null, "Fröhlich_coupling_α_of_the_more_strongly_coupled_carrier_with_r²SCAN's_phonons": 0.7}, "notes_on_the_results": {"notes": ["The gap with temperature, by the non-adiabatic theory of Allen, Heine and Cardona in VASP, with r²SCAN's electrons and harmonic phonons in the ground state's own cell. Between the ground state's band edges this calculation has a gap of 1.92 eV.", "At a fixed lattice, zero-point motion moves the valence edge (at Γ) by +38 meV and the conduction edge (at M) by −67, and so the gap by −105. At 300 K these are +57, −141 and −198 meV.", "For comparison, the long-range field of polar phonons alone would bind a hole by 33 meV (α = 0.74, with ⟨√m⟩² = 0.85 electron masses), and an electron by 28 meV (α = 0.64, with ⟨√m⟩² = 0.69 electron masses). That is Fröhlich's αħω, with ε∞ = 5.9, ε₀ = 8.0 and a mean polar phonon of 44 meV. The Born charges and ε∞ are by perturbation theory in our DFT code, with r²SCAN.", "The phonons' mean energy is 28 meV. The atoms' root mean square displacements along one axis at 0 and 300 K are, in pm: S 5.1 and 10.4; Ga 4.5 and 10.6.", "The thermal expansion is left out, since in the learned potential PET-OMAD, which relaxes the structure in place of DFT, some modes change so steeply with strain that the approximation fails by 300 K, as it does near a soft mode or in a very anharmonic crystal. Taken at face value it gives a mean linear coefficient of 106 × 10⁻⁶/K.", "Without the expansion there are no totals. At a fixed lattice, the gap changes by −0.462 meV/K near 300 K.", "The phonons were calculated in one supercell, of 72 atoms and with one wave vector for its electrons, and interpolated to a mesh of 20×20×6, with a correction for longer polar waves. Halving that mesh moves the shifts at 0 and 300 K by 9 and 4 meV, and the slope by 0.02 meV/K. A few long sound waves come out imaginary or next to zero from the interpolation, and the imaginary ones are left out."]}, "run_times": {"this_calculation": ["Our DFT code, r²SCAN single point (8 atoms, 128 k-points): 4 s on 4 vCPUs (Intel Xeon).", "Our DFT code, r²SCAN DFPT permittivity and Born charges with their ground state (8 atoms, 128 k-points, 128-point k-mesh for the field's response in a reduced basis): 49 s on 16 vCPUs (Intel Xeon).", "The learned potential PET-OMAD, relaxation, and quasi-harmonic phonons in supercells (8-atom unit cell): 2.8 min on 4 vCPUs (AMD EPYC).", "Our DFT code, r²SCAN+rVV10 single point with band energies, 3 runs (8 atoms, 98 k-points, bands at 3 k-points): 6 to 7 s each on 4 vCPUs (Intel Xeon), summing to 19 s."]}}